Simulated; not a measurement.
{"property": "hyperfine couplings of a paramagnetic defect, as ESR and ENDOR would see them", "host": "wurtzite ZnO", "formula": "ZnO", "defect": "N on a site of O next to a vacancy of O", "symbol": "N_O–v_O", "charge": 2, "spin_S": "1/2", "method": "Every coupling is calculated by DFT, and not measured, in the plane-wave PAW program VASP 6.6.1 (a patched build), with the tensors as in Szász, Hornos, Marsman and Gali (Phys. Rev. B 88, 075202). Each is under its method's name: the screened hybrid HSE06; DD-PBE0, an unscreened hybrid with a share of 1/ε∞ = 0.229 of exact exchange (with ε∞ from r²SCAN in our DFT code); the meta-GGA r²SCAN; or the GGA PBEsol. With less exact exchange a trapped carrier tends to spread further. The cell has 140 sites, on r²SCAN's lattice from our DFT code, with the Γ point alone, a cutoff of 400 eV and the PAW files N, O and Zn_GW. The starting structure and the spin came from an earlier search over sites, shapes and spins, in r²SCAN and HSE06 in our DFT code. HSE06 relaxed it at that spin, aiming at forces under 0.05 eV/Å. Each method was then made self-consistent at that one structure and spin, from HSE06's orbitals. To show the one k-point's error, which is probably smaller in the hybrids, PBEsol was also run on a 2×2×2 Monkhorst–Pack mesh. The contact term includes VASP's perturbative term for the core's polarisation at N and O, which VASP finds with a GGA's potential in every method. It leaves out the frozen core's polarisation at Zn. The calculation is scalar-relativistic, with no spin–orbit coupling, and so has no g shift and no orbital term. It has no vibrations either. Nuclear spins, moments and abundances are from EasySpin's table, after Stone (IAEA INDC(NDS)-0658 and 0650). For Zn the quadrupole moment is from Stone's later table (INDC(NDS)-0833).", "lab_check": "For nuclei other than transition-metal guests' own, the method passed its check against 73 measured couplings of 45 centres: HSE06's median error in a coupling's size was 7%, with 65 within 30%. DD-PBE0's was 7%, r²SCAN's 10% and PBEsol's 19%. HSE06's median error in 16 measured quadrupole couplings' sizes was 8%, and 58 of 71 centres had the point group of their source's model. Signs weren't checked, and many of the measured values were read from abstracts or from others' tables. Another 8 measured centres have no finished calculation.", "known_error": "In tests in HSE06 on a few centres, the largest coupling of the atom with the most spin changed by up to 7% in a cell twice as large (5 centres, in SiC, AlN, Si₃N₄ and HfO₂), by up to 3% with a higher cutoff and finer grids (9 centres), and by under 1% when relaxed further (10). In the first two of those tests, weaker couplings changed by up to 11% and 6%. All of those were at the Γ point. For five more centres in smaller cells of InGaZnO₄, In₂O₃ and ZnO, three of them at a mean-value point, the higher cutoff and finer grids changed none by over 4%. In narrower gaps the spin reaches further, and the errors are larger: for Se⁺ in Si, in PBEsol, 512 sites on a mesh changed the nearest Si's coupling by about 20%, and a weaker one by over a factor of two. Each PAW file was tested on a few small radicals or free ions, against all-electron X2C in PySCF in the same functional, with the coupling's operator by our own code. Each isotope below has VASP's error in a for the worst test with s-like spin, and for the worst with pure p or d spin, whose a comes from polarisation alone, where there was such a test. Those errors are percentages of the all-electron HSE06 value, and a positive one lies on the side away from zero. With p or d spin, much of r²SCAN's and PBEsol's difference from HSE06 in a is this error in the core's treatment, so b and the atoms' spins compare the functionals more fairly. The field gradients weren't tested in that way. Quadrupole couplings of B, Zn, Ga, Ge and In may be somewhat off. Searching 61 defects again, with three times the random moves, found a lower state at 7 of their 183 stable charges (4%).", "definitions": "Couplings are for H = S·A·I, with the state's whole spin S, and include the sign of the isotope's magnetic moment. The isotropic part a is the contact term. The axial part b is half of the dipolar principal value of largest size, so an axial tensor has a + 2b along its axis and a − b across it. At g = 2, 28.0 MHz splits a line by 1 mT. Vzz is the electric field gradient's principal value of largest size, and η is |Vxx − Vyy|/|Vzz|. In the methods other than HSE06, b and Vzz are from the principal values whose axes lie nearest to HSE06's. An atom's spin is the net spin, in electrons, of all the space that is nearer to it than to any other atom, so a vacancy's is shared among its neighbours. The parts by angular momentum are those within its PAW sphere, which misses much of a diffuse orbital and can take in some of a neighbour's. Places are in Å from the defect's middle. They and the axes are in the Cartesian frame of the primitive cell below. A small v is a vacancy.", "notes": ["The a of Zn is rough here, as it leaves out the core's polarisation. VASP's term for that is 13% of it in r²SCAN and 45% of it in PBEsol."], "structure_in_HSE06": {"in_words": "One N lies on a 4-fold site of O, with 4 Zn at 1.88 to 2.07 Å. A 4-fold site of O is empty, 3.11 Å from the N.", "atoms_as_element_x_y_z_spin": ["N 0.77 -0.45 1.27 0.69", "Zn 1.19 -0.69 -0.54 0.01", "Zn -0.80 0.47 1.96 0.01", "Zn 0.90 -2.36 2.02 0.05", "Zn 2.49 0.42 2.02 0.05", "Zn -2.76 -0.70 -0.50 0.00", "Zn -0.78 2.76 -0.48 0.00", "Zn -0.77 0.45 -3.80 0.00"]}, "spin_on_all_atoms_by_element": {"HSE06": {"N": 0.69, "O": 0.18, "Zn": 0.12}, "DD-PBE0": {"N": 0.68, "O": 0.19, "Zn": 0.13}, "r²SCAN": {"N": 0.59, "O": 0.26, "Zn": 0.16}, "PBEsol": {"N": 0.45, "O": 0.35, "Zn": 0.2}, "PBEsol on the mesh": {"N": 0.47, "O": 0.33, "Zn": 0.2}}, "isotopes": {"¹⁴N": {"I": "1", "γ/2π_MHz/T": 3.078, "Q_barn": 0.02044, "natural_abundance_percent": 99.632, "tests_on_radicals": {"with s-like spin": {"all_electron_a_in_HSE06_MHz": 127, "VASP's_error_percent": {"HSE06": 2, "r²SCAN": 13, "PBEsol": 5}}, "with pure p spin": {"all_electron_a_in_HSE06_MHz": 26.2, "VASP's_error_percent": {"HSE06": 6, "r²SCAN": 67, "PBEsol": 22}}, "VASP's_error_in_b_in_HSE06_percent": 3}}, "⁶⁷Zn": {"I": "5/2", "γ/2π_MHz/T": 2.669, "Q_barn": 0.122, "natural_abundance_percent": 4.1, "tests_on_radicals": {"with s-like spin": {"all_electron_a_in_HSE06_MHz": 577, "VASP's_error_percent": {"HSE06": -2, "r²SCAN": -1, "PBEsol": 0}}, "VASP's_error_in_b_in_HSE06_percent": 3}}, "¹⁷O": {"I": "5/2", "γ/2π_MHz/T": -5.774, "Q_barn": -0.0256, "natural_abundance_percent": 0.038, "tests_on_radicals": {"with s-like spin": {"all_electron_a_in_HSE06_MHz": -275, "VASP's_error_percent": {"HSE06": 3, "r²SCAN": 15, "PBEsol": 6}}, "with pure p spin": {"all_electron_a_in_HSE06_MHz": -58.8, "VASP's_error_percent": {"HSE06": 5, "r²SCAN": 69, "PBEsol": 19}}, "VASP's_error_in_b_in_HSE06_percent": 2}}}, "about_the_shells": "No symmetry was imposed on the runs. The approximate point group has those of the crystal's operations that keep the nearby atoms within 0.07 Å (0.2 Å in a flexible network, if its bonds match), and the main spins and their couplings within 15%, in HSE06 or on a mesh if one was run. Spins and tensors are averaged over it, since the supercell and its k-point often have less symmetry than the defect. Where they split like nuclei by more than that, the group found is too low. A shell is the nuclei of one element that lie about as far from the defect's middle and whose principal values match within about 5% of the largest, by symmetry or by chance. Its values are their mean, and its place, neighbours and axis are those of one of them. Only the defect's own atoms, those with the most spin and the most strongly coupled are given, and none that lies nearly as close to the defect's image in the next cell. The values are for one frozen structure, whose spin can be gathered on fewer atoms than ESR finds. A real centre that hops or tunnels between like distortions shows their average, and one on another of the host's sites may differ.", "approximate_point_group": "Cs", "shells": [{"nucleus": "¹⁴N", "count": 1, "role": "the defect's own and the one with the most spin in HSE06", "place_Å": "0.77 -0.45 1.27", "neighbours": "4 Zn at 1.88 to 2.07 Å", "spin_on_each_atom": {"HSE06": 0.694, "DD-PBE0": 0.684, "r²SCAN": 0.588, "PBEsol": 0.451, "PBEsol on the mesh": 0.467}, "spin_in_its_sphere_in_HSE06": {"s": 0.016, "p": 0.458}, "isotropic_a_MHz": {"HSE06": 20.4, "DD-PBE0": 19.7, "r²SCAN": 40.1, "PBEsol": 13.4, "PBEsol on the mesh": 13.6}, "core's_part_of_a_in_HSE06_MHz": -33.2, "axial_b_MHz": {"HSE06": 31.9, "DD-PBE0": 31.6, "r²SCAN": 27.8, "PBEsol": 20.6, "PBEsol on the mesh": 21.2}, "principal_values_in_HSE06_MHz": [84.2, -11.9, -11.0], "axis_of_b_in_HSE06": "0.50 0.87 0.00", "quadrupole_coupling_eQVzz/h_MHz": {"HSE06": 5.2, "DD-PBE0": 5.13, "r²SCAN": 4.22, "PBEsol": 3.07, "PBEsol on the mesh": 3.22}, "η_in_HSE06": 0.08}, {"nucleus": "⁶⁷Zn", "count": 1, "place_Å": "1.19 -0.69 -0.54", "from_the_nearest_atom_with_the_most_spin_Å": 1.88, "neighbours": "1 N at 1.88 Å and 2 O at 1.89 Å", "spin_on_each_atom": {"HSE06": 0.011, "DD-PBE0": 0.012, "r²SCAN": 0.018, "PBEsol": 0.023, "PBEsol on the mesh": 0.024}, "spin_in_its_sphere_in_HSE06": {"s": -0.009, "p": -0.009, "d": 0.03}, "isotropic_a_MHz": {"HSE06": -36.5, "DD-PBE0": -35.9, "r²SCAN": -35.2, "PBEsol": -25.7, "PBEsol on the mesh": -26.0}, "axial_b_MHz": {"HSE06": -3.38, "DD-PBE0": -3.47, "r²SCAN": -4.07, "PBEsol": -4.14, "PBEsol on the mesh": -4.24}, "principal_values_in_HSE06_MHz": [-43.3, -33.5, -32.8], "axis_of_b_in_HSE06": "0.82 -0.48 0.31", "quadrupole_coupling_eQVzz/h_MHz": {"HSE06": 55.2, "DD-PBE0": 55.1, "r²SCAN": 53.1, "PBEsol": 52.7, "PBEsol on the mesh": 52.2}, "η_in_HSE06": 0.23}, {"nucleus": "¹⁷O", "count": 2, "place_Å": "2.42 2.25 1.34", "from_the_nearest_atom_with_the_most_spin_Å": 3.17, "neighbours": "4 Zn at 1.96 to 2.00 Å", "spin_on_each_atom": {"HSE06": 0.048, "DD-PBE0": 0.049, "r²SCAN": 0.054, "PBEsol": 0.058, "PBEsol on the mesh": 0.058}, "spin_in_its_sphere_in_HSE06": {"s": 0.002, "p": 0.043}, "isotropic_a_MHz": {"HSE06": -12.0, "DD-PBE0": -11.6, "r²SCAN": -12.9, "PBEsol": -7.89, "PBEsol on the mesh": -8.17}, "core's_part_of_a_in_HSE06_MHz": 7.16, "axial_b_MHz": {"HSE06": -8.38, "DD-PBE0": -8.52, "r²SCAN": -9.47, "PBEsol": -9.5, "PBEsol on the mesh": -9.41}, "principal_values_in_HSE06_MHz": [-28.8, -3.68, -3.61], "axis_of_b_in_HSE06": "0.44 0.90 -0.04", "quadrupole_coupling_eQVzz/h_MHz": {"HSE06": -0.87, "DD-PBE0": -0.89, "r²SCAN": -0.91, "PBEsol": -0.88, "PBEsol on the mesh": -0.9}, "η_in_HSE06": 0.14}, {"nucleus": "⁶⁷Zn", "count": 1, "place_Å": "-0.80 0.47 1.96", "from_the_nearest_atom_with_the_most_spin_Å": 1.94, "neighbours": "1 N at 1.94 Å and 3 O at 1.98 Å", "spin_on_each_atom": {"HSE06": 0.011, "DD-PBE0": 0.012, "r²SCAN": 0.016, "PBEsol": 0.019, "PBEsol on the mesh": 0.02}, "spin_in_its_sphere_in_HSE06": {"s": -0.006, "p": -0.006, "d": 0.02}, "isotropic_a_MHz": {"HSE06": -23.1, "DD-PBE0": -22.7, "r²SCAN": -22.9, "PBEsol": -16.7, "PBEsol on the mesh": -17.0}, "axial_b_MHz": {"HSE06": -2.25, "DD-PBE0": -2.31, "r²SCAN": -2.78, "PBEsol": -2.78, "PBEsol on the mesh": -2.82}, "principal_values_in_HSE06_MHz": [-27.6, -21.0, -20.7], "axis_of_b_in_HSE06": "0.07 -0.04 1.00", "quadrupole_coupling_eQVzz/h_MHz": {"HSE06": -10.7, "DD-PBE0": -10.7, "r²SCAN": -11.0, "PBEsol": -11.4, "PBEsol on the mesh": -11.0}, "η_in_HSE06": 0.47}, {"nucleus": "⁶⁷Zn", "count": 2, "place_Å": "0.90 -2.36 2.02", "from_the_nearest_atom_with_the_most_spin_Å": 2.06, "neighbours": "3 O at 1.95 to 1.97 Å and 1 N at 2.06 Å", "spin_on_each_atom": {"HSE06": 0.049, "DD-PBE0": 0.05, "r²SCAN": 0.05, "PBEsol": 0.051, "PBEsol on the mesh": 0.052}, "spin_in_its_sphere_in_HSE06": {"s": -0.001, "p": 0.02, "d": 0.03}, "isotropic_a_MHz": {"HSE06": -6.95, "DD-PBE0": -7.48, "r²SCAN": -15.2, "PBEsol": -4.9, "PBEsol on the mesh": -5.24}, "axial_b_MHz": {"HSE06": 7.62, "DD-PBE0": 7.68, "r²SCAN": 7.56, "PBEsol": 6.77, "PBEsol on the mesh": 7.03}, "principal_values_in_HSE06_MHz": [-16.5, -12.7, 8.29], "axis_of_b_in_HSE06": "-0.13 0.91 -0.40", "quadrupole_coupling_eQVzz/h_MHz": {"HSE06": 14.1, "DD-PBE0": 14.1, "r²SCAN": 12.9, "PBEsol": 10.7, "PBEsol on the mesh": 11.3}, "η_in_HSE06": 0.56}, {"nucleus": "¹⁷O", "count": 2, "place_Å": "0.86 -2.38 -1.33", "from_the_nearest_atom_with_the_most_spin_Å": 3.24, "neighbours": "4 Zn at 1.89 to 2.01 Å", "spin_on_each_atom": {"HSE06": 0.011, "DD-PBE0": 0.011, "r²SCAN": 0.015, "PBEsol": 0.018, "PBEsol on the mesh": 0.018}, "spin_in_its_sphere_in_HSE06": {"p": 0.011}, "isotropic_a_MHz": {"HSE06": -0.86, "DD-PBE0": -0.76, "r²SCAN": -1.36, "PBEsol": -0.03, "PBEsol on the mesh": -0.25}, "core's_part_of_a_in_HSE06_MHz": 1.81, "axial_b_MHz": {"HSE06": -2.46, "DD-PBE0": -2.51, "r²SCAN": -3.17, "PBEsol": -3.44, "PBEsol on the mesh": -3.36}, "principal_values_in_HSE06_MHz": [-5.78, 1.69, 1.5], "axis_of_b_in_HSE06": "0.05 0.82 0.57", "quadrupole_coupling_eQVzz/h_MHz": {"HSE06": -0.98, "DD-PBE0": -0.99, "r²SCAN": -1.02, "PBEsol": -1.07, "PBEsol on the mesh": -1.05}, "η_in_HSE06": 0.65}, {"nucleus": "¹⁷O", "count": 2, "place_Å": "2.45 0.44 3.96", "from_the_nearest_atom_with_the_most_spin_Å": 3.29, "neighbours": "4 Zn at 1.94 to 1.97 Å", "spin_on_each_atom": {"HSE06": 0.01, "DD-PBE0": 0.01, "r²SCAN": 0.013, "PBEsol": 0.015, "PBEsol on the mesh": 0.015}, "spin_in_its_sphere_in_HSE06": {"p": 0.009}, "isotropic_a_MHz": {"HSE06": -0.35, "DD-PBE0": -0.29, "r²SCAN": -1.17, "PBEsol": -0.24, "PBEsol on the mesh": -0.03}, "core's_part_of_a_in_HSE06_MHz": 1.5, "axial_b_MHz": {"HSE06": -2.14, "DD-PBE0": -2.18, "r²SCAN": -2.65, "PBEsol": -2.9, "PBEsol on the mesh": -2.76}, "principal_values_in_HSE06_MHz": [-4.63, 1.91, 1.66], "axis_of_b_in_HSE06": "0.64 0.29 0.71", "quadrupole_coupling_eQVzz/h_MHz": {"HSE06": 0.33, "DD-PBE0": 0.33, "r²SCAN": 0.33, "PBEsol": 0.34, "PBEsol on the mesh": 0.34}, "η_in_HSE06": 0.71}, {"nucleus": "¹⁷O", "count": 2, "place_Å": "-2.43 -0.47 1.35", "from_the_nearest_atom_with_the_most_spin_Å": 3.2, "neighbours": "4 Zn at 1.89 to 2.00 Å", "spin_on_each_atom": {"HSE06": 0.007, "DD-PBE0": 0.007, "r²SCAN": 0.009, "PBEsol": 0.012, "PBEsol on the mesh": 0.012}, "spin_in_its_sphere_in_HSE06": {"p": 0.006}, "isotropic_a_MHz": {"HSE06": -1.16, "DD-PBE0": -1.1, "r²SCAN": -1.31, "PBEsol": -0.52, "PBEsol on the mesh": -0.75}, "core's_part_of_a_in_HSE06_MHz": 1.09, "axial_b_MHz": {"HSE06": -1.62, "DD-PBE0": -1.65, "r²SCAN": -2.05, "PBEsol": -2.26, "PBEsol on the mesh": -2.21}, "principal_values_in_HSE06_MHz": [-4.39, 0.49, 0.44], "axis_of_b_in_HSE06": "0.97 0.20 0.13", "quadrupole_coupling_eQVzz/h_MHz": {"HSE06": -1.12, "DD-PBE0": -1.12, "r²SCAN": -1.11, "PBEsol": -1.15, "PBEsol on the mesh": -1.11}, "η_in_HSE06": 0.44}], "agreement_between_methods": {"about": "Each is against HSE06. The overlap is 1 − Σ|s − s′|/Σ(|s| + |s′|) over all atoms, and is 1 where their spins are the same. The counts and the mean are over the shells above that have a principal value of 5 MHz or more in HSE06, and the mean is of the changes' sizes, in the principal value whose axis lies nearest to that of HSE06's largest. DD-PBE0 has nearly HSE06's share of exact exchange in this host, so their agreement is little test.", "DD-PBE0": {"overlap_of_the_atoms'_spins": 0.99, "shells_with_the_same_sign_of_a": "6 of 6", "same_strongest_shell": true, "mean_change_in_the_largest_principal_value_percent": 1}, "r²SCAN": {"overlap_of_the_atoms'_spins": 0.9, "shells_with_the_same_sign_of_a": "6 of 6", "same_strongest_shell": true, "mean_change_in_the_largest_principal_value_percent": 19}, "PBEsol": {"overlap_of_the_atoms'_spins": 0.76, "shells_with_the_same_sign_of_a": "6 of 6", "same_strongest_shell": true, "mean_change_in_the_largest_principal_value_percent": 19}}, "host_crystal": {"space_group": "P6_3mc", "primitive_cell_Å": ["3.2354 0.0000 0.0000", "-1.6177 2.8020 0.0000", "0.0000 0.0000 5.2115"], "supercell_matrix": [[2, 4, -1], [1, -3, -1], [-4, -3, -1]], "nearest_image_Å": 12.4}, "run_times": ["a rough start in PBEsol or PBEsol+U, an HSE06 relaxation, and the couplings in HSE06 and then in the three other methods, and in PBEsol on a mesh, in VASP (139 atoms): 3,631 s on 32 vCPUs (AMD EPYC)."]}